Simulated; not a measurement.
{"formula": "Mn3CrS8", "space_group": "R-3m", "property": "Bader charges", "method": {"name": "r²SCAN+rVV10, with Bader's analysis of the density", "program": "our DFT code", "known_error": "In our tests on over 100 crystals, our DFT code's and VASP's mean charges of an element differed by 0.01 e in the median, and by about 0.3 e at most, in perchlorates, where our DFT code's match a calculation with all the electrons."}, "notes": ["Sites are numbered by element in the order of the structure's list, and are given only where an element's atoms differ by 0.05 e or more.", "A Bader charge is not an oxidation state: in a salt it's usually smaller, and in an alloy it also counts how the atoms share the space.", "Our own script averages the atoms' charges, and gives any maximum of the density on a bond between two like atoms of a non-metal or metalloid to those atoms.", "Electrons between the atoms, as in an electride, count as an atom's unless the density has a maximum there.", "The remaining notes are on the crystal's structure and ground state.", "Without a U, r²SCAN+rVV10 can turn an insulating sulfide or selenide with moments into a metal, as r²SCAN did GaV₄S₈ in our tests, though most such metals had no gap in HSE06 either.", "r²SCAN+rVV10 can give a metal moments that are too large, or that the real one lacks, and can choose the wrong order."], "caution": "The crystal's structure or ground state is in some doubt; see the notes after the results.", "structure": {"cell": {"a": 6.585, "c": 17.517}, "sites": [["Mn", "9d", 0.5, 0, 0.5], ["Cr", "3b", 0, 0, 0.5], ["S", "6c", 0, 0, 0.2435], ["S", "18h", 0.1645, 0.8355, 0.0891]], "relaxed_in": "r²SCAN+rVV10", "starting_structure": "a calculated one from the Alexandria database"}, "values": {"mean_charges_e": {"Mn": 1.31, "Cr": 1.37, "S": -0.66}, "charges_of_unlike_sites_e": {"S1": -0.64, "S2": -0.67}, "mean_basin_volumes_Å3": {"Mn": 8.8, "Cr": 9.0, "S": 23.0}}, "ground_state": {"method": "r²SCAN+rVV10", "program": "our DFT code", "energy_above_hull_meV_per_atom": 36, "magnetic_order": "antiferromagnetic", "kind_of_order_is_decided_in_this_method": false}, "notes_on_the_results": {"notes": ["The remaining notes are on the crystal's structure and ground state.", "The magnetic order is undecided, since the lowest states are too close to rank with confidence.", "In its magnetic order, a distortion strains the crystal by up to 1.0% and shifts atoms by up to 0.06 Å, which is averaged out in the structure that is given.", "The ground state's Fermi level lies about 0.5 eV below a gap of about 0.4 eV, with 4 holes between them for every 48 atoms."]}, "run_times": {"this_property": ["Our DFT code, r²SCAN+rVV10 single point with Bader charges (48 atoms, 128 k-points, spin-polarised): 6.5 min on 16 vCPUs (AMD EPYC)."]}}